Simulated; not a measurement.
{"formula": "La2Fe2Al2C", "space_group": "C2/m", "property": "magnetic ground state among collinear orders", "method": {"name": "r²SCAN", "program": "dft", "known_error": "On metals of V to Ni other than oxides and halides in our tests, it told rightly whether a magnet has a net moment or is an antiferromagnet in 82 of 96, made strong magnets' net moments 14% too large on average, and gave moments to 13 of 22 that have no magnetic order. Its competing phases and elements may have used any of our builds. Put on one zero, their energies agreed within 0.13 meV per atom in nine of ten, but about one magnetic run in fifty ended in another state."}, "notes": ["The moments are spins alone, and a site's is that within a sphere whose radius is about 0.4 of its atom's shortest bond.", "r²SCAN puts the magnetic metals Cr, Fe and Co too low in energy beside many of their compounds, so one that has been made can seem unstable, most of all where that element is among its competing phases.", "Plain r²SCAN's moments in the antiferromagnetic metals that we tested were about right where the measured ones are large, but 1 to 2 μB too high where those are about 2 μB or less. Plain r²SCAN also gives moments, small or large, to many metals that have no magnetic order."], "caution": "Some of these results are doubtful; see the notes after them.", "values": {"magnetic_order": "antiferromagnetic", "kind_of_order_is_decided_in_this_method": true, "net_moment_μB_per_formula_unit": 0.0, "site_moments_μB": {"Fe": [1.91, -1.91]}, "list_of_orders": [{"order": "the ground state's order (spins opposed in all of the Fe–Fe pairs at 3.35 Å, all at 3.62 Å and all at 5.52 Å)", "energy_meV_per_magnetic_atom": -211}, {"order": "spins opposed in all of the Fe–Fe pairs at 3.35 Å, all at 3.62 Å and none at 5.52 Å", "energy_meV_per_magnetic_atom": -194}, {"order": "spins opposed in half of the Fe–Fe pairs at 3.35 Å, all at 3.62 Å and none at 5.52 Å", "energy_meV_per_magnetic_atom": -161}, {"order": "spins opposed in none of the Fe–Fe pairs at 3.35 Å, all at 3.62 Å and all at 5.52 Å", "energy_meV_per_magnetic_atom": -153}, {"order": "parallel spins", "energy_meV_per_magnetic_atom": 0}]}, "structure": {"cell": {"a": 11.249, "b": 4.287, "c": 7.423, "beta": 129.46}, "sites": [["La", "4i", 0.4422, 0, 0.1727], ["Fe", "4i", 0.1899, 0, 0.2834], ["Al", "4i", 0.1696, 0, 0.598], ["C", "2a", 0, 0, 0]], "relaxed_in": "r²SCAN", "starting_structure": "a calculated one from the Alexandria database"}, "ground_state": {"method": "r²SCAN", "program": "dft", "energy_above_hull_meV_per_atom": 107}, "notes_on_the_results": {"notes": ["By their coarse meshes of k-points, the list's energies can be several meV off.", "Spins are opposed in all of the Fe–Fe pairs at 3.35 Å and in all at 3.62 Å. The spins form alternating (001) layers, 2.5 to 3.2 Å apart.", "This is the lowest state found from 26 collinear starts. The list's distances and energies, per Fe, are from rougher runs with fewer k-points, on one structure close to the final one. With the two compared states relaxed and with the full k-points, this state lies 174 meV per Fe below parallel spins. The list leaves out further states, from −85 up."]}}